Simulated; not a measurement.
{"step": "Ni(cyclo[CCHCHCHCH])(NO)* → Ni(NO)* + cyclo[CCHCHCHCH]*", "face": "NiSi(111)", "about": "Part of a network of reactions for the thermal atomic layer deposition of NiSi on itself. The slab was cut from the crystal at rev-vdW-DF2's lattice (a = 5.156, b = 3.364, c = 5.600 Å), and is 8.2 Å thick, with its lowest 57% of atoms held and Ni and Si outermost. In rev-vdW-DF2 it had the lowest surface energy, by only 1 to 3%, of 39 endings of 9 low-index faces that aren't polar, each in its smallest cell, at chemical potentials midway between those of the film's equilibria with its two neighbouring solids. In rev-vdW-DF2's tests of this slab with Cl, CO and an adatom, a finer k-mesh than the energies' moved an energy of adsorption by up to 0.01 eV (0.8%), a wider cell (where the site was the same) by 0.009 eV (0.7%), and more held layers by 0.03 eV (2.3%), where the percentages are of those energies' mean size.", "method": "Plane-wave PAW DFT in our DFT code. rev-vdW-DF2 made the structures and vibrations, from starts that learned potentials proposed, and r²SCAN+rVV10, optB88-vdW and RPBE are single points on those structures. optB88-vdW is close kin to rev-vdW-DF2, so their agreement shows little, and RPBE has no dispersion, so it binds large fragments too weakly. A star marks what is adsorbed. Each fragment is alone in its cell on a clean face, where a film that grows is crowded and rough. Energies are electronic, with no zero-point energy unless they say so. The slab is Ni42Si48, with its lowest 51 atoms held, in a cell of 1.16 nm² by 25 Å, with a dipole correction. Its k-mesh is 2×2 shifted for structures and 3×3 shifted for energies, which are extrapolated from a Gaussian smearing of 0.2 eV. Each energy had a search for lower electronic states. rev-vdW-DF2's also tested for a magnet, and the other methods have spin only where it found one. Wavenumbers are with the slab held still, so by the reduced mass the stretch of a bond to one of its atoms is too low, by up to about half where that atom is much the lighter. Reactants and products are each at their lowest found, and apart, from runs that aren't among those timed here. Atoms count as bonded within 1.22 times the sum of their covalent radii plus 0.1 Å, and hollows of different stacking aren't told apart.", "search": "The learned potential PET-MAD began 32 scans, and refined the lowest, which it also tried at 24 other places. Another learned potential climbed from 32 copies of the lowest tops. DFT tried 3 of the lowest paths, and a lower one may exist. Moves between sites and conformers are taken to be faster than the step. One calculator jumped between all these structures, which is the likely cause of any warning on its trajectory's energy.", "known_errors": ["Against 15 barriers of small molecules on Ru, Rh, Ir and NiAl, derived from measurements (three are those of functionals that match molecular beams, one of them RPBE), the mean absolute error was 0.41 eV (46% of the mean size) in rev-vdW-DF2, 0.50 (55%) in r²SCAN+rVV10, 0.35 (39%) in optB88-vdW and 0.16 (18%) in RPBE. On average rev-vdW-DF2 put the 7 from the gas 0.56 eV (77%) too low, the 5 splittings on the surface 0.29 eV (31%) too low and the 3 recombinations 0.28 eV (22%) too high. In rev-vdW-DF2, 29 differences between them of over 0.2 eV (0.87 on average) were 58% off, and 86% had the right sign. So rev-vdW-DF2 missed our pass mark (0.2 eV and 25%, with differences under 50% off and 85% right in sign). RPBE met it. Trends between faces are barely tested. No measured case had a halogen, a precursor or a large ligand, or was on Mo or a silicide.", "In all 26 whole reactions that were checked against tabulated enthalpies (of metal halides, carbonyls and RuO₄), all four methods put the way from the gaseous precursor to the film too far uphill, by a mean 1.6 to 1.9 eV a molecule (47% to 57% of the mean size). Their spread doesn't show this error, and how it's shared among the steps is unknown.", "A random 162 steps were searched again on PET-MAD alone, about three times as hard and from another seed. In rev-vdW-DF2 its top was over 0.1 eV lower (about 14% of a typical barrier) in 24, and that much higher in 11. Only 10 of the lower ones were converged saddles that lead to the products, and those were at most 0.5 eV lower.", "As a test of the program alone, VASP made r²SCAN+rVV10 single points on the same structures for 1099 steps of smaller fragments without spin. Its barriers differed from our DFT code's by a mean 0.004 eV (0.6% of their mean size), and by at most 0.03."], "outcome": "The top is a saddle that was converged on DFT's forces, with a negative curvature along its mode. DFT relaxations from its two sides gave the structures before and after it. Those could stop at 0.05 eV/Å, so either may be a shelf and no true minimum.", "top_above_the_reactants_eV": {"rev-vdW-DF2": 1.21, "r²SCAN+rVV10": 1.56, "optB88-vdW": 1.16, "RPBE": 0.72, "range": "0.84 eV, 72% of their mean size (0.40 eV without RPBE)"}, "reaction_energy_eV": {"rev-vdW-DF2": -0.1, "r²SCAN+rVV10": 0.02, "optB88-vdW": -0.01, "RPBE": -0.55, "range": "0.57 eV, 335% of their mean size (0.12 eV without RPBE)", "signs": "too near zero to tell"}, "rates": {"about": "By transition-state theory, at kT/h over the highest in free energy of the top and the two sides, with no tunnelling, diffusion or count of equivalent paths. Where two fragments meet, a constant is per site, and is to be multiplied by both coverages. The adsorbate's atoms vibrate harmonically on a rigid slab, with imaginary modes and those under 50 cm⁻¹ raised to that, which understates the entropy of what is loosely bound.", "°C": [200, 300, 400], "forward": {"rev-vdW-DF2_zero_point_change_to_the_top_eV": -0.01, "rev-vdW-DF2_prefactor_over_the_top_at_300_°C_per_s": "1.3e+14", "log10_rate_constant_per_s": {"rev-vdW-DF2": [1.2, 3.5, 5.1], "r²SCAN+rVV10": [-2.5, 0.5, 2.6], "optB88-vdW": [1.8, 4.0, 5.6], "RPBE": [6.5, 7.9, 8.9], "range": [9.0, 7.4, 6.3], "range_without_RPBE": [4.3, 3.5, 3.0]}}, "backward": {"rev-vdW-DF2_zero_point_change_to_the_top_eV": -0.03, "rev-vdW-DF2_prefactor_over_the_top_at_300_°C_per_s": "6.6e+12", "log10_rate_constant_per_s": {"rev-vdW-DF2": [-0.9, 1.6, 3.3], "r²SCAN+rVV10": [-3.3, -0.4, 1.5], "optB88-vdW": [0.6, 2.8, 4.3], "RPBE": [-0.4, 1.9, 3.6], "range": [3.9, 3.2, 2.8], "range_without_RPBE": [3.9, 3.2, 2.8]}}}, "in_rev-vdW-DF2": {"apart": {"Ni(cyclo[CCHCHCHCH])(NO)*": "Ni to 2 Si; C to 1 Si; N to 2 Si; O to 1 Si", "Ni(NO)*": "Ni to 2 Ni and 3 Si", "cyclo[CCHCHCHCH]*": "C to 1 Ni and 1 Si; C to 1 Si"}, "along_the_path": {"before": {"eV_against_the_top_on_the_structures_mesh": -0.34, "parting_Ni1–C2_Å": 2.04, "bonded": "Ni to 1 Ni and 3 Si; C to 1 Si (×2)"}, "top": {"eV_against_the_top_on_the_structures_mesh": 0.0, "parting_Ni1–C2_Å": 2.64, "bonded": "Ni to 1 Ni and 3 Si; C to 1 Si (×2)"}, "after": {"eV_against_the_top_on_the_structures_mesh": -0.26, "parting_Ni1–C2_Å": 3.31, "bonded": "Ni to 1 Ni and 3 Si; C to 1 Si (×2)"}}, "at_the_top": {"bonds_to_the_slab_Å": {"Ni1–Si(s)": [2.26, 2.32, 2.35], "Ni1–Ni(s)": [2.56], "C2–Si(s)": [1.91], "C9–Si(s)": [1.96]}, "own_bonds_Å": {"C2–C3": 1.39, "C3–C5": 1.44, "C5–C7": 1.37, "C2–C9": 1.51, "C7–C9": 1.47, "Ni1–N11": 1.7, "N11–O12": 1.17}, "bader_charge_e": -1.43, "bader_charges_e": {"Ni1": 0.01, "C2": -0.69, "C3": -0.03, "C5": -0.03, "C7": -0.04, "C9": -0.58, "N11": 0.11, "O12": -0.38}, "work_function_eV": {"clean": 4.92, "with_it": 4.59}, "d_band_centre_of_the_bonded_atoms_when_clean_eV": -1.9, "largest_move_of_a_slab_atom_Å": 0.55, "wavenumbers_cm-1": "67i 29 55 83 111 125 173 184 187 256 281 312 353 537 544 632 730 804 824 842 895 913 966 991 1042 1085 1158 1217 1344 1359 1493 1739 2919 3094 3109 3127", "structure_Å": "Ni1 0.00 0.00 1.02; C2 1.90 -1.67 1.81; C3 2.73 -1.59 2.91; H4 3.36 -0.74 3.16; C5 2.74 -2.85 3.60; H6 3.34 -3.07 4.49; C7 1.91 -3.73 2.96; H8 1.69 -4.76 3.25; C9 1.32 -3.06 1.79; H10 0.21 -3.12 1.73; N11 -0.52 0.46 2.58; O12 -1.05 1.17 3.34; Si(s) -1.00 -1.36 -0.57; Ni(s) -1.83 0.94 -0.50; Si(s) 0.33 1.78 -0.33; Si(s) 2.08 -0.69 0.18; Si(s) 1.87 -3.72 0.03"}}, "run_times": ["a search for a fragment's poses with the learned potential PET-MAD (102 atoms): 1,019 s on 16 vCPUs (AMD EPYC).", "a search for a step's saddles with the learned potential PET-MAD (102 atoms): 3,518 s on 16 vCPUs (AMD EPYC).", "rev-vdW-DF2 search for a saddle and its ends in our DFT code, with the learned potential PET-MAD choosing the steps, 2 runs (102 atoms): 854 to 1,651 s each on 16 vCPUs (AMD EPYC).", "rev-vdW-DF2 relaxation of a slab in our DFT code (90 atoms): 40 s on 16 vCPUs (AMD EPYC).", "rev-vdW-DF2 single point on a slab in our DFT code, with a search for lower electronic states, 3 runs (90 to 102 atoms): 27 to 255 s each on 16 vCPUs (AMD EPYC).", "r²SCAN+rVV10 single point on a slab in our DFT code, with a search for lower electronic states, 2 runs (90 to 102 atoms): 126 to 207 s each on 16 vCPUs (AMD EPYC).", "optB88-vdW single point on a slab in our DFT code, with a search for lower electronic states, 2 runs (90 to 102 atoms): 44 to 87 s each on 16 vCPUs (AMD EPYC).", "RPBE single point on a slab in our DFT code, with a search for lower electronic states, 2 runs (90 to 102 atoms): 29 to 56 s each on 16 vCPUs (AMD EPYC).", "searches for saddles and their ends with a learned potential, and not DFT (102 atoms): 42 s on one shared H100.", "rev-vdW-DF2 force constants of an adsorbate by finite differences in our DFT code, 2 runs (102 atoms): 702 to 770 s each on 16 vCPUs (AMD EPYC)."]}